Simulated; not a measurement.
{"formula": "C6H6ClNO2", "space_group": "P2_1/m", "property": "lattice thermal conductivity", "of": {"temperature_K": 300}, "method": {"name": "the phonons' Boltzmann equation by relaxation times, with three-phonon and isotope scattering, and wave-like tunnelling between branches, on forces from r²SCAN+rVV10", "program": "The DFT code and phono3py 4.13, with our own scripts for the force constants", "known_error": "In our tests near 300 K, some in PBEsol, crystals that were too anharmonic for this method or had imaginary modes came out at 0.3 to 4 times the measured value."}, "notes": ["Hydrogen's zero-point motion is large, and its effect on the force constants is left out. An element's sites are numbered in the order in which the structure lists them.", "Wavevectors q are in the reciprocal axes of the conventional cell.", "The remaining notes are on the crystal's structure and ground state.", "In a crystal of molecules, the gap in r²SCAN+rVV10 was typically 35 to 45% narrower than by G₀W₀ in our tests."], "caution": "Some of these results are doubtful; see the notes after them.", "structure": {"cell": {"a": 7.116, "b": 6.402, "c": 7.456, "beta": 99.59}, "sites": [["C", "2e", 0.0273, 0.25, 0.2631], ["C", "2e", 0.6359, 0.25, 0.2161], ["C", "2e", 0.6415, 0.25, 0.552], ["C", "2e", 0.7387, 0.25, 0.3907], ["C", "2e", 0.9181, 0.25, 0.0917], ["C", "2e", 0.9373, 0.25, 0.4145], ["H", "2e", 0.1809, 0.25, 0.277], ["H", "2e", 0.3987, 0.25, 0.6308], ["H", "2e", 0.4822, 0.25, 0.183], ["H", "2e", 0.6495, 0.25, 0.9455], ["H", "2e", 0.9777, 0.25, 0.9671], ["H", "2e", 1.0186, 0.25, 0.5517], ["O", "2e", 0.4538, 0.25, 0.5121], ["O", "2e", 0.7314, 0.25, 0.7063], ["N", "2e", 0.7279, 0.25, 0.0746], ["Cl", "2e", 0.2933, 0.25, 0.8457]], "relaxed_in": "r²SCAN+rVV10", "starting_structure": "a measured one from the Crystallography Open Database"}, "values": {"conductivity_W_per_m_K": null}, "ground_state": {"method": "r²SCAN+rVV10", "program": "dft", "energy_above_hull_meV_per_atom": 196, "magnetic_order": "none"}, "notes_on_the_results": {"notes": ["The conductivity isn't settled, since the fitted force constants give imaginary phonons, among them one of 9i cm⁻¹ at q = (1/3, 0, −1/6) (in the Brillouin zone of P2_1/m), moving the atoms mostly along b, with 52% of its kinetic energy on C (13% on C1 and 11% on C5), 21% on Cl and 14% on O, which may be the fit's error or a real instability.", "With the imaginary modes simply left out, phono3py gives 1.3 W/(m K) at 300 K, as a mean over directions, with principal values from 0.45 to 1.8. That is by relaxation times and tunnelling, and without four-phonon scattering. It may be far off, and counts as no value. In our test in DFT, five real crystals with modes of up to 110i cm⁻¹ came out at 0.3 to 1.9 times their measured conductivities.", "In its harmonic spectrum, by frozen waves, a mode at Γ or on the zone's boundary is too soft, beside the calculation's noise, to be sure of its frequency or that it's real.", "The remaining notes are on the crystal's structure and ground state.", "Its volume ends 5% smaller than in the measured structure from which it began. The calculation leaves out thermal and zero-point expansion."]}, "run_times": {"this_property": ["Drawing of randomly displaced supercells: 5 s on 4 vCPUs (AMD EPYC).", "r²SCAN+rVV10 single point, 74 runs: from 5 s (128 atoms, 4 k-points) to 28 s (160 atoms, 2×2×2 k-mesh) on 16 vCPUs, summing to 14 min.", "r²SCAN DFPT permittivity and Born charges with their ground state (32 atoms, 48 k-points, further k-points of its own for the field's response): 15 s on 16 vCPUs (AMD EPYC).", "phono3py, harmonic phonons, after a fit of force constants to given forces (32 atoms, 175 q-points): 7.2 min on 16 vCPUs (Intel Xeon).", "phono3py, phonon Boltzmann transport by relaxation times with three-phonon scattering, after a fit of force constants to given forces (32 atoms, 175 q-points): 9.9 min on 16 vCPUs (Intel Xeon).", "Together these used 8.4 vCPU-hours."]}}